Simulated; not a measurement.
{"formula": "SnO2", "space_group": "P4_2/mnm", "property": "point defect", "of": {"defect": "Ti on Sn's site"}, "method": {"name": "HSE06 supercell at one k-point, with the atoms relaxed from where r²SCAN left them after a search in PBEsol, and corrected for its size, with r²SCAN's changes of energy in a larger supercell of 144 atoms", "program": "VASP 6.6.1, with our DFT code for the band gap and the permittivities, and pydefect 0.10.1 for the correction", "known_error": "Twelve levels of V to Ni in five semiconductors, none an oxide or halide, lay 0.2 eV too near the valence band on average and up to 0.75; it binds localised holes less deeply than our study in r²SCAN, by up to 2 eV in the widest gaps; those tests had no larger supercell and no relaxation in the hybrid. This method failed a later check on 3d metals on a host atom's site, though it would have passed without the cases in Ge. It missed 10 of 29 measured levels, and we allowed at most a fifth. With each missed one put at a band edge, it was off by 22% of the gap on average, and a guess of mid-gap by 22%. That leaves out 16 more, which it hadn't settled or hadn't been run for. Of the 14 in hosts other than Ge it missed 1, and was off by 9%, against that guess's 22%."}, "notes": ["Charges from +2 to −2 were calculated, in a supercell of 72 atoms whose images lie 9.5 Å apart. There, at one mean-value k-point, away from Γ, VASP relaxed 19 defect structures with PBEsol, and then, with r²SCAN, the best at each charge that the defect held. A relaxation stops, often at its first step in the second functional, once it is predicted to gain under 4 meV more in the first or 8 meV in the second, and that gain is counted. One that runs out of steps may have up to 50 meV left. The size correction (after Kumagai and Oba) uses a static permittivity of 9.6 to 11.9 by axis.", "An electron that might trap itself beside it wasn't sought.", "The remaining notes are on the crystal's structure and ground state.", "The gap of an oxide of Zn, Cd, In or tetravalent Sn in r²SCAN is often half the real one."], "caution": "Some of these results are doubtful; see the notes after them.", "structure": {"cell": {"a": 4.76, "c": 3.201}, "sites": [["Sn", "2a", 0, 0, 0], ["O", "4f", 0.3059, 0.3059, 0]], "relaxed_in": "r²SCAN", "starting_structure": "a measured one from the Crystallography Open Database"}, "values": {"stable_charges": null, "transition_levels": null}, "ground_state": {"method": "r²SCAN", "program": "our DFT code", "energy_above_hull_meV_per_atom": 0, "magnetic_order": "none"}, "notes_on_the_results": {"notes": ["VASP then relaxed the perfect cell and three of the defect's structures in HSE06, on the same lattice. The perfect cell's atoms hardly moved. The valence-band top is the perfect cell's highest level, moved by r²SCAN's step from its k-point to the true top, and the gap of 2.8 eV is HSE06's by our DFT code. These values leave out spin–orbit coupling, which hardly changes the ground state's gap.", "With r²SCAN, VASP also relaxed the states that are stable or nearly so in a larger supercell, of 144 atoms whose images lie 13.5 Å apart, and corrected them likewise. That changed their energies by +0.06 eV at +2, +0.04 eV at +1 and 0.00 eV at 0. HSE06 wasn't run in that cell, and its energies at those charges are given the same changes.", "Its levels in HSE06 aren't settled, since the study in r²SCAN, with self-interaction taken out, traps a hole on it, and the hybrid binds it less than that study does, and by under 0.6 eV if at all, starting from a structure from that study.", "Counting from the valence-band top, the study from r²SCAN's energies, in the same gap, has (+1/0) at 0.35 eV. That study's energy at a charge of +1 isn't plain r²SCAN's, whose self-interaction tends to spread a carrier. The trapped hole's energy is taken from its orbital, as calculated in the same structure without that carrier.", "These further numbers aren't settled. By HSE06's own states, at +2, +1 and 0, (+2/+1) lies 0.16 eV above the valence-band top, and (+1/0) lies 0.18 eV above the valence-band top.", "This defect has settled charges or levels only in r²SCAN, so no other functional confirms them. The defect wasn't calculated in DD-RSH-CAM.", "Across a series of dopants on Sn's site in this crystal, r²SCAN, HSE06 and DD-RSH-CAM only partly agree on the trend of the levels that all three give as values. Among 12 dopants, 15 pairs of those levels have the same charges and lie at least 5% of the gap apart in some functional, and all three put 10 of these pairs in the same order. That leaves out any level that one of them doesn't settle, on which they may agree less. On whether a dopant can turn positive, negative, both or neither anywhere in the gap, they agree for 8 of the 12 whose stable charges all three give."]}, "run_times": {"this_property": ["Our DFT code, r²SCAN single point (6 atoms, 175 k-points): 2 s on 4 vCPUs (AMD EPYC).", "Our DFT code, HSE06 single point (6 atoms, 175 k-points): 9 s on 16 vCPUs (AMD EPYC).", "Our DFT code, r²SCAN single point with band energies (6 atoms, 250 k-points, bands at 4 k-points): 5 s on 4 vCPUs (AMD EPYC).", "Our DFT code, r²SCAN DFPT Γ-point phonons, permittivity and Born charges with their ground state (6 atoms, 192 k-points, further k-points of its own for the field's response): 4 s on one H100 GPU.", "pydefect, finite-size charge corrections, 23 runs: 2 to 5 s each on 4 vCPUs (AMD EPYC), summing to 63 s.", "Its runs, timed or not, include those on the perfect crystal, and the semilocal search for the defect's structures."]}}